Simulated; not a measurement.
{"formula": "Na2PbBr4", "space_group": "Cmmm", "property": "orbital make-up of the electronic states", "method": {"name": "r²SCAN+rVV10, with Löwdin's projections of the states", "program": "our DFT code", "known_error": "In our tests on 61 crystals, our DFT code and VASP agreed within 0.05 eV on a centre and 1 point on a share nine times in ten, but another choice of orbitals often changes a share by 10 to 60% of itself, and typically moves a centre by 0.1 eV, or by 0.3 for an early metal's d and 0.7 for a metal's p."}, "notes": ["Our DFT code projects the states on free atoms' orbitals, made orthogonal by Löwdin's method, and our own script averages over energy, so counts and shares are approximate.", "A shell's centre is the mean energy of the middle 80% of its filled states, over all its element's atoms, and its marks are the means around their 10% and 90% points. Its count includes its share of the bonds, so a formally empty shell has one too.", "Energies are from the valence-band top, and states are counted down to −17 eV. A shell may have gaps between its marks, so its centre is a mean and needn't be a level. Weight in a distant band can pull a mark far out, and the centre too.", "The shares of the highest filled and the lowest empty state are means over any states that are degenerate with them. Those within 0.3 eV can differ, since a flatter band nearby can outweigh that state.", "The rest of the states lies in shells that aren't named, such as most elements' outer s, or in no orbital, as between the atoms. Most metals' empty p shells aren't projected on, so their neighbours' counts and shares take in part of that weight.", "These states are calculated without spin–orbit coupling, which would split Br 4p and Pb 6p.", "The remaining notes are on the crystal's structure and ground state.", "Without spin–orbit coupling, the gap in r²SCAN+rVV10 of a halide of Tl or Pb is typically about 10% too narrow.", "With spin–orbit coupling a gap in r²SCAN+rVV10 is usually too narrow, so it needn't be nearer the real one than the gap without."], "values": {"filled_shells": {"Pb 6s": {"electrons_per_atom": 2.0, "centre_eV": -6.33, "lower_mark_eV": -7.5, "upper_mark_eV": -0.3}, "Pb 6p": {"electrons_per_atom": 1.4, "centre_eV": null, "lower_mark_eV": null, "upper_mark_eV": -1.9}, "Br 4p": {"electrons_per_atom": 5.5, "centre_eV": -1.75, "lower_mark_eV": -2.8, "upper_mark_eV": -0.8}}, "shares_within_0.3_eV_of_the_valence_band_top_percent": {"Br 4p": 81, "Pb 6s": 18, "the rest": 1}, "shares_within_0.3_eV_of_the_conduction_band_bottom_percent": {"Pb 6p": 74, "Br 4p": 12, "the rest": 14}, "shares_of_the_highest_filled_state_percent": {"Br 4p": 82, "Pb 6s": 17}, "shares_of_the_lowest_empty_state_percent": {"Pb 6p": 74, "Br 4p": 10, "the rest": 16}}, "structure": {"cell": {"a": 8.279, "b": 11.97, "c": 4.28}, "sites": [["Na", "4e", 0.25, 0.25, 0], ["Pb", "2c", 0.5, 0, 0.5], ["Br", "4g", 0.2423, 0, 0], ["Br", "4j", 0, 0.2482, 0.5]], "relaxed_in": "r²SCAN+rVV10", "starting_structure": "a calculated one, made by putting other elements into a structure from the Materials Project or the Crystallography Open Database and relaxing it with the learned potential PET-OMat"}, "ground_state": {"method": "r²SCAN+rVV10", "program": "our DFT code", "energy_above_hull_meV_per_atom": 25, "magnetic_order": "none"}, "notes_on_the_results": {"notes": ["Part of Pb 6p lies far down, among the s bands, which pull its lower mark down to −13.6 eV, and can pull its centre too, which comes out at −3.63 eV, so neither is given as a value."]}, "run_times": {"this_property": ["Our DFT code, r²SCAN+rVV10 single point with density of states (7 atoms, 96 k-points, 832-point k-mesh for the density of states): 7 s on 16 vCPUs (AMD EPYC)."]}}